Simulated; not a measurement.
{"formula": "Ir4SnSi3", "space_group": "Pm", "property": "Mössbauer parameters", "of": {"nucleus": "193Ir"}, "method": {"name": "r²SCAN", "program": "dft", "known_error": "These runs use's own PAW data, which differ from the ground state's."}, "notes": ["Spin–orbit coupling is left out, which can move the gradients at and beside Ir and Sn. In our tests it moved some heavy elements' by next to nothing, and Bi's in Bi₂Se₃ by over half.", "Where the asymmetry is near 1, the signs and Vzz's axis say little."], "values": {"sites": {"Ir1": {"isomer_shift_mm_per_s": 0.1, "quadrupole_splitting_mm_per_s": 4.03, "Vzz_1e21_V_per_m2": 22.8, "asymmetry": 0.98}, "Ir2": {"isomer_shift_mm_per_s": -0.55, "quadrupole_splitting_mm_per_s": 3.29, "Vzz_1e21_V_per_m2": 20.4, "asymmetry": 0.52, "Vzz_axis": "along b"}, "Ir3": {"isomer_shift_mm_per_s": -0.2, "quadrupole_splitting_mm_per_s": 3.31, "Vzz_1e21_V_per_m2": 21.0, "asymmetry": 0.37, "Vzz_axis": "along b"}, "Ir4": {"isomer_shift_mm_per_s": -0.58, "quadrupole_splitting_mm_per_s": 3.29, "Vzz_1e21_V_per_m2": 19.6, "asymmetry": 0.74, "Vzz_axis": "along b"}}, "mean_isomer_shift_mm_per_s": -0.31}, "structure": {"cell": {"a": 5.588, "b": 3.486, "c": 6.389, "beta": 90.96}, "sites": [["Ir", "1a", 0, 0, 0], ["Ir", "1a", 0.4911, 0, 0.0574], ["Ir", "1b", 0.0234, 0.5, 0.5506], ["Ir", "1b", 0.4975, 0.5, 0.4314], ["Sn", "1a", 0.6895, 0, 0.6869], ["Si", "1a", 0.1917, 0, 0.3397], ["Si", "1b", 0.2979, 0.5, 0.8519], ["Si", "1b", 0.8201, 0.5, 0.1938]], "relaxed_in": "r²SCAN", "starting_structure": "a calculated one from the Open Quantum Materials Database"}, "ground_state": {"method": "r²SCAN", "program": "dft", "energy_above_hull_meV_per_atom": 105, "magnetic_order": "none"}, "notes_on_the_results": {"notes": ["The parameters are for atoms at rest. Velocities are for the γ ray of 73 keV. The splitting has the sign of eQVzz, for the ground level's tabulated quadrupole moment Q of +751 mb (Stone, IAEA, INDC(NDS)-0833, 2021). A site's number counts its element's sites in the structure's order.", "At Ir1 the asymmetry is so near 1 that the quadrupole splitting and Vzz have no sign.", "By Löwdin's projections in the DFT code, Ir1's d orbitals hold 8.15 electrons, and dxy + dx²−y² − (dxz + dyz)/2 − dz² is −0.07, with z along the axis of Vzz; Ir2's d orbitals hold 8.11 electrons, and dxy + dx²−y² − (dxz + dyz)/2 − dz² is −0.07, with z along the axis of Vzz; Ir3's d orbitals hold 8.18 electrons, and dxy + dx²−y² − (dxz + dyz)/2 − dz² is −0.09, with z along the axis of Vzz. These counts move charge from anions to cations, so they compare only between sites with like neighbours, and to about 0.03 electron. A positive imbalance makes Vzz more positive, but uneven p orbitals, which aren't counted, often outweigh it.", "The isomer shift is against Ir metal, from the density at the nucleus by a straight line that is fitted to the measured shifts of 7 sites. So few sites make the known error itself unsure, and five of them are complex ions, which we calculated in salts of our own choice."]}, "run_times": {"this_property": ["r²SCAN single point with electric field gradients (8 atoms, 3,168 k-points): 2.4 min on 16 vCPUs (Intel Xeon).", "r²SCAN single point with electric field gradients on a coarser k-mesh as a check (8 atoms, 1,456 k-points): 1.8 min on 4 vCPUs (Intel Xeon).", "r²SCAN single point (8 atoms, 672 k-points): 22 s on 16 vCPUs (Intel Xeon).", "Together these used 52 vCPU-minutes."]}}